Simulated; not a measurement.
{"formula": "BaCaAg4In2", "space_group": "R-3m", "property": "electric field gradients and quadrupole couplings", "method": {"name": "r²SCAN", "program": "dft", "known_error": "In our tests on 74 crystals, 83 quadrupole couplings of various elements lay typically 10% from the measured ones, and within 25% four times in five, though small ones can be far off."}, "notes": ["The gradients are for atoms at rest. Vzz is the tensor's principal value of largest size. A coupling is the size of eQVzz/h, for the isotope's tabulated quadrupole moment Q (Stone, IAEA, INDC(NDS)-0833, 2021). A site's number counts its element's sites in the structure's order.", "Spin–orbit coupling is left out, which can move the gradients at and beside In. In our tests it moved some heavy elements' by next to nothing, and Bi's in Bi₂Se₃ by over half."], "caution": "Some of these results are doubtful; see the notes after them.", "values": {"sites": {"Ba": {"Vzz_1e21_V_per_m2": -7.51, "asymmetry": 0.0, "isotope": "137Ba", "quadrupole_coupling_size_MHz": 42.9, "highest_NQR_line_MHz": 21.4}, "Ca": {"Vzz_1e21_V_per_m2": -1.11, "asymmetry": 0.0, "isotope": "43Ca", "quadrupole_coupling_size_MHz": 1.1, "highest_NQR_line_MHz": 0.235}, "Ag1": {"Vzz_1e21_V_per_m2": 9.12, "asymmetry": 0.0}, "Ag2": {"Vzz_1e21_V_per_m2": 12.4, "asymmetry": 0.0}, "In": {"Vzz_1e21_V_per_m2": 12.0, "asymmetry": 0.0, "Vzz_axis": "along c", "isotope": "115In", "quadrupole_coupling_size_MHz": 224, "highest_NQR_line_MHz": 37.3}}}, "structure": {"cell": {"a": 4.807, "c": 31.232}, "sites": [["Ba", "3a", 0, 0, 0], ["Ca", "3b", 0, 0, 0.5], ["Ag", "6c", 0, 0, 0.1104], ["Ag", "6c", 0, 0, 0.405], ["In", "6c", 0, 0, 0.2413]], "relaxed_in": "r²SCAN", "starting_structure": "a calculated one from the Alexandria database"}, "ground_state": {"method": "r²SCAN", "program": "dft", "energy_above_hull_meV_per_atom": 77, "magnetic_order": "none"}, "notes_on_the_results": {"notes": ["By Löwdin's projections, In's p orbital along the axis of Vzz holds 0.89 electrons, and the two across it 0.95 each on average. These counts move charge from anions to cations, so they compare only between sites with like neighbours, and to about 0.03 electron. In our tests an imbalance of under 0.2 electron followed the gradient poorly.", "At Ba, Ca, Ag1 and Ag2, a coarser mesh of k-points may change the gradient by up to a quarter, or by 0.04 × 10²¹ V/m² where it is small."]}, "run_times": {"this_property": ["r²SCAN single point with electric field gradients, 2 runs (8 atoms): 11 s (968 k-points) and 21 s (2,646 k-points) on 16 vCPUs (AMD EPYC).", "r²SCAN single point (8 atoms, 512 k-points): 33 s on 4 vCPUs (AMD EPYC).", "Together these used 11 vCPU-minutes."]}}